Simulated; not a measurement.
{"material": "amorphous Lu₀.₈Si₀.₂O₁.₆ on 4H-SiC", "family": "amorphous insulators on GaN and silicon carbide", "design": {"channel": "4H-SiC", "host": "Lu", "guest": "Si", "share": 0.2, "nitrogen": 0}, "what": "one cell of amorphous Lu₀.₈Si₀.₂O₁.₆", "formula": "Lu32O64Si8", "method": "Quenched from the melt with the learned potential PET-MAD, which also gave the vibrations, and relaxed with its cell in r²SCAN (our DFT code). The gap with vibrations is from one snapshot, so its difference from the gap at rest is noisy. A gap is at Γ. It passes over one filled level for every 20 anions, and up to as many empty ones that are spread over fewer than ten atoms. The optical permittivity is from r²SCAN in VASP.", "check_against_measurements": {"summary": "Barriers for holes were compared with 18 photoemission values from three groups, mostly of simple oxides on GaN. A change of insulator within one group's values was 0.63 eV off, against 1.03 eV for predicting no change, but among the metal oxides alone it was hardly better than predicting no change. Barriers for electrons failed the same check (1.6 eV off, no better than no change), and oxynitrides, the interface's own dipole and the other properties are unchecked.", "properties": {"barrier for holes": {"bar": "missed, with an error in a change of 0.63 eV, where 0.5 was allowed and predicting no change gives 1.03", "least_change_taken_as_resolved": "0.65 eV"}}, "failed": {"barrier for electrons": "an error in a change of 1.63 eV, against a bar of 0.50 and 1.60 for predicting no change"}}, "known_limit": "Against 12 measured cases on GaN and SiC, ten of this method's conduction edges were within about 0.8 eV, as often high as low. MgO's was about 3 eV too low, and that of an oxide of Al and Ti 1.5 eV too high. So a change in the barrier for electrons between insulators was no better than predicting none.", "caveats": ["By our own rule, a cell is partly crystallised if its cations' strongest Bragg peak is over half a perfect crystal's. Glassy ones have 0.15 to 0.4 of it, and some lie between.", "The hybrid's gaps of these glasses can miss those of real films by about 2 eV either way. Silica's is 9.9 eV against a measured 8.9 (Afanas'ev and Stesmans, 2000), and MgO's barriers on GaN are 2.3 eV for holes and 0.1 for electrons, against a measured 1.2 and 2.8 (Supardan and colleagues, 2019)."], "quench_ps": 13.8, "partly_crystallised": false, "density_g_cm3": 7.935, "optical_permittivity_zz": 3.324, "gap_ev": {"r2scan": 3.961, "hse06": 5.133, "dielectric_dependent_pbe0": 6.349, "dielectric_dependent_pbe0_with_vibrations": 5.997}, "cations": {"Lu": {"anions_around": 6.594, "median_bond_angstrom": 2.252}, "Si": {"anions_around": 4.125, "median_bond_angstrom": 1.638}}, "largest_force_left_ev_angstrom": 0.027, "structure_from_learned_potential": {"lattice_angstrom": [[11.285, 0.0, 0.0], [0.0, 11.285, 0.0], [0.0, 0.0, 11.285]], "sites_fractional": [["O", 0.3309, 0.0537, 0.143], ["O", 0.7112, 0.9665, 0.6184], ["Lu", 0.8112, 0.426, 0.0624], ["O", 0.9176, 0.5171, 0.9205], ["Lu", 0.5452, 0.7215, 0.0017], ["Si", 0.2391, 0.1343, 0.2215], ["O", 0.3738, 0.7722, 0.971], ["O", 0.6982, 0.3894, 0.899], ["Si", 0.4331, 0.8293, 0.7035], ["O", 0.6409, 0.406, 0.1444], ["O", 0.0135, 0.7834, 0.9482], ["Si", 0.7003, 0.919, 0.7516], ["Lu", 0.7225, 0.4873, 0.4983], ["O", 0.9004, 0.4675, 0.4348], ["O", 0.0194, 0.1292, 0.6158], ["Lu", 0.6901, 0.2485, 0.2681], ["Lu", 0.1982, 0.7257, 0.9088], ["O", 0.8514, 0.336, 0.2233], ["Lu", 0.7352, 0.7552, 0.2104], ["O", 0.7718, 0.7953, 0.7733], ["Lu", 0.6895, 0.9968, 0.0543], ["Si", 0.5685, 0.4631, 0.8862], ["Lu", 0.4977, 0.0269, 0.2628], ["Lu", 0.0876, 0.0745, 0.4476], ["O", 0.7238, 0.0133, 0.8553], ["Lu", 0.3831, 0.9796, 0.9277], ["O", 0.0441, 0.2686, 0.4085], ["O", 0.0112, 0.4121, 0.6565], ["Si", 0.9568, 0.8689, 0.2863], ["O", 0.4884, 0.3313, 0.9023], ["O", 0.3277, 0.9075, 0.7582], ["Si", 0.5368, 0.5023, 0.1478], ["O", 0.4226, 0.4525, 0.2151], ["Lu", 0.1367, 0.141, 0.7675], ["O", 0.7932, 0.1635, 0.0211], ["O", 0.7485, 0.3404, 0.6198], ["Lu", 0.6344, 0.6646, 0.7076], ["Lu", 0.7341, 0.9868, 0.4318], ["O", 0.5758, 0.638, 0.186], ["O", 0.4635, 0.8623, 0.5679], ["O", 0.259, 0.4131, 0.3754], ["Lu", 0.0383, 0.9395, 0.0488], ["Lu", 0.8394, 0.4336, 0.7642], ["O", 0.2739, 0.1458, 0.639], ["Lu", 0.9066, 0.2608, 0.5438], ["O", 0.881, 0.9042, 0.1663], ["O", 0.6109, 0.3583, 0.4001], ["Lu", 0.0263, 0.2783, 0.2151], ["O", 0.9337, 0.9667, 0.39], ["O", 0.9778, 0.2977, 0.0183], ["O", 0.8291, 0.603, 0.1312], ["O", 0.8918, 0.7456, 0.3279], ["Lu", 0.8452, 0.702, 0.93], ["Lu", 0.4138, 0.3138, 0.3654], ["O", 0.5088, 0.8949, 0.1095], ["O", 0.866, 0.2413, 0.8157], ["O", 0.3726, 0.8993, 0.3422], ["O", 0.7161, 0.8072, 0.0285], ["O", 0.4445, 0.337, 0.5603], ["Lu", 0.407, 0.2344, 0.0463], ["O", 0.0639, 0.4583, 0.1743], ["O", 0.7828, 0.5722, 0.657], ["O", 0.1882, 0.93, 0.4994], ["Lu", 0.0907, 0.4597, 0.9783], ["Lu", 0.3572, 0.0167, 0.5178], ["O", 0.5274, 0.092, 0.4428], ["O", 0.1555, 0.3328, 0.8232], ["O", 0.5583, 0.8636, 0.7825], ["O", 0.0088, 0.0852, 0.9248], ["O", 0.4267, 0.6887, 0.7261], ["Lu", 0.3202, 0.8461, 0.1512], ["O", 0.6576, 0.6057, 0.8884], ["Lu", 0.4803, 0.7428, 0.4027], ["Lu", 0.9456, 0.5656, 0.283], ["O", 0.6851, 0.0554, 0.2375], ["Lu", 0.6086, 0.2266, 0.5515], ["O", 0.5303, 0.4859, 0.7484], ["Lu", 0.1096, 0.4439, 0.4731], ["O", 0.2116, 0.9097, 0.0005], ["O", 0.4979, 0.5249, 0.0062], ["O", 0.1005, 0.0924, 0.2213], ["Lu", 0.2067, 0.7685, 0.402], ["O", 0.7722, 0.174, 0.4435], ["O", 0.574, 0.6112, 0.5209], ["Lu", 0.6535, 0.1978, 0.8634], ["O", 0.0943, 0.8488, 0.2435], ["O", 0.2389, 0.2643, 0.1572], ["O", 0.3252, 0.6962, 0.2595], ["O", 0.6377, 0.8412, 0.35], ["Si", 0.1337, 0.4425, 0.7302], ["O", 0.1103, 0.6038, 0.3664], ["O", 0.5379, 0.1015, 0.9872], ["Lu", 0.4065, 0.5348, 0.5992], ["O", 0.1347, 0.5616, 0.8094], ["O", 0.3286, 0.666, 0.4953], ["Lu", 0.2438, 0.5321, 0.2256], ["O", 0.5421, 0.1677, 0.7178], ["O", 0.284, 0.1393, 0.3603], ["O", 0.2344, 0.4455, 0.6298], ["Si", 0.912, 0.1917, 0.942], ["O", 0.4959, 0.2148, 0.218], ["O", 0.203, 0.5967, 0.0417], ["Lu", 0.3868, 0.2661, 0.7336], ["O", 0.3076, 0.1492, 0.8893]]}, "structure_after_r2scan": {"lattice_angstrom": [[11.255, -0.224, -0.194], [-0.224, 11.403, 0.059], [-0.194, 0.059, 11.173]], "sites_fractional": [["O", 0.3233, 0.051, 0.1487], ["O", 0.7145, 0.9723, 0.6226], ["Lu", 0.8061, 0.4266, 0.06], ["O", 0.9185, 0.5209, 0.9233], ["Lu", 0.5384, 0.7215, 0.9832], ["Si", 0.2341, 0.1314, 0.2227], ["O", 0.3658, 0.7768, 0.9593], ["O", 0.695, 0.3896, 0.8918], ["Si", 0.4441, 0.8215, 0.701], ["O", 0.634, 0.407, 0.1357], ["O", 0.0054, 0.7891, 0.951], ["Si", 0.7038, 0.9209, 0.756], ["Lu", 0.7235, 0.4849, 0.4933], ["O", 0.9033, 0.4647, 0.4378], ["O", 0.0084, 0.1382, 0.6255], ["Lu", 0.6889, 0.2486, 0.2649], ["Lu", 0.1829, 0.7294, 0.91], ["O", 0.8517, 0.3429, 0.2252], ["Lu", 0.7357, 0.7489, 0.2101], ["O", 0.7731, 0.7982, 0.7729], ["Lu", 0.6851, 0.9931, 0.0588], ["Si", 0.566, 0.4607, 0.8751], ["Lu", 0.4948, 0.0277, 0.2644], ["Lu", 0.1054, 0.0841, 0.4777], ["O", 0.7257, 0.0156, 0.861], ["Lu", 0.382, 0.9789, 0.9135], ["O", 0.0567, 0.2742, 0.4133], ["O", 0.0168, 0.4172, 0.658], ["Si", 0.9586, 0.8708, 0.2926], ["O", 0.4842, 0.3274, 0.8946], ["O", 0.3424, 0.9104, 0.7347], ["Si", 0.5311, 0.501, 0.1339], ["O", 0.4161, 0.4486, 0.1999], ["Lu", 0.1254, 0.1473, 0.7816], ["O", 0.7874, 0.1671, 0.0284], ["O", 0.7514, 0.3394, 0.6158], ["Lu", 0.6395, 0.6627, 0.6973], ["Lu", 0.7427, 0.9868, 0.4324], ["O", 0.5733, 0.6348, 0.1723], ["O", 0.4847, 0.8561, 0.5678], ["O", 0.2884, 0.4411, 0.4013], ["Lu", 0.0392, 0.9442, 0.0554], ["Lu", 0.8433, 0.4332, 0.7626], ["O", 0.2528, 0.1399, 0.6324], ["Lu", 0.9069, 0.2677, 0.5367], ["O", 0.8783, 0.9059, 0.1712], ["O", 0.6091, 0.3541, 0.396], ["Lu", 0.0229, 0.2753, 0.2186], ["O", 0.9409, 0.9664, 0.398], ["O", 0.9745, 0.3017, 0.0229], ["O", 0.829, 0.6023, 0.1299], ["O", 0.898, 0.742, 0.33], ["Lu", 0.8397, 0.7006, 0.9345], ["Lu", 0.4104, 0.3117, 0.3569], ["O", 0.5056, 0.8957, 0.1073], ["O", 0.858, 0.2439, 0.8202], ["O", 0.3708, 0.9002, 0.349], ["O", 0.7116, 0.8054, 0.0276], ["O", 0.4438, 0.3216, 0.5514], ["Lu", 0.4037, 0.2305, 0.0429], ["O", 0.0718, 0.454, 0.1845], ["O", 0.7848, 0.5702, 0.6548], ["O", 0.1908, 0.9267, 0.5062], ["Lu", 0.0884, 0.4638, 0.9867], ["Lu", 0.3658, 0.0067, 0.5324], ["O", 0.528, 0.0833, 0.445], ["O", 0.1476, 0.3344, 0.8389], ["O", 0.5628, 0.8624, 0.7923], ["O", 0.0004, 0.0908, 0.9327], ["O", 0.4378, 0.6827, 0.7257], ["Lu", 0.3213, 0.8451, 0.1442], ["O", 0.6559, 0.6024, 0.8814], ["Lu", 0.4838, 0.7466, 0.4021], ["Lu", 0.9491, 0.5624, 0.2843], ["O", 0.6831, 0.0569, 0.2405], ["Lu", 0.6076, 0.2208, 0.5496], ["O", 0.5281, 0.4786, 0.7341], ["Lu", 0.1213, 0.4462, 0.4785], ["O", 0.208, 0.914, 0.9911], ["O", 0.4905, 0.5225, 0.9897], ["O", 0.093, 0.0935, 0.2086], ["Lu", 0.2103, 0.7753, 0.403], ["O", 0.7714, 0.1755, 0.439], ["O", 0.5751, 0.6055, 0.5089], ["Lu", 0.648, 0.1957, 0.8629], ["O", 0.094, 0.8532, 0.2455], ["O", 0.2448, 0.2641, 0.1645], ["O", 0.3352, 0.7009, 0.2607], ["O", 0.6472, 0.8368, 0.3497], ["Si", 0.1389, 0.4407, 0.7402], ["O", 0.1163, 0.6037, 0.3689], ["O", 0.5326, 0.1005, 0.9853], ["Lu", 0.4062, 0.5261, 0.5795], ["O", 0.1416, 0.5612, 0.8139], ["O", 0.3299, 0.6745, 0.5018], ["Lu", 0.2499, 0.5391, 0.2327], ["O", 0.5325, 0.1589, 0.7139], ["O", 0.2789, 0.1395, 0.3646], ["O", 0.2448, 0.4326, 0.6473], ["Si", 0.9051, 0.1941, 0.9482], ["O", 0.4959, 0.2126, 0.2155], ["O", 0.1913, 0.613, 0.0537], ["Lu", 0.3823, 0.2632, 0.7226], ["O", 0.3014, 0.145, 0.883]]}, "run_times": ["r²SCAN and HSE06 on the channel's crystal in our DFT code (8 atoms): 8 s on 16 vCPUs (Intel Xeon).", "melt, quench and vibrations of the glass with PET-MAD, 6 runs (104 atoms): 1,004 to 2,505 s each on 4 vCPUs (AMD EPYC, Intel Xeon).", "r²SCAN relaxation of the glass in our DFT code, 6 runs (104 atoms): 158 to 762 s each on 16 vCPUs (AMD EPYC, Intel Xeon).", "levels of the glass in our DFT code, once with HSE06 and twice with dielectric-dependent PBE0, 6 runs (104 atoms): 435 to 1,070 s each on 16 vCPUs (AMD EPYC, Intel Xeon).", "melt and quench of the insulator on the channel with PET-MAD, 10 runs (271 atoms): 732 to 2,249 s each on 16 vCPUs (AMD EPYC, Intel Xeon).", "r²SCAN relaxation of the stack in our DFT code, 10 runs (367 atoms): 193 to 466 s each on 16 vCPUs (AMD EPYC, Intel Xeon)."]}